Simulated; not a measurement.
{"formula": "CsCuH2F8", "space_group": "C2/m", "property": "spin–orbit splittings at the band edges", "method": {"name": "r²SCAN with spin–orbit coupling", "program": "dft", "known_error": "In our tests on 11 semiconductors with no atom heavier than tellurium, r²SCAN's split-off energies were typically 5% under the measured ones (in Carrier and Wei, arXiv:cond-mat/0403409), while its gaps are usually too narrow, and its spin splittings have had only one test against measurement (Sakano et al., arXiv:1205.3005)."}, "notes": ["The bands, and so the gap, were made self-consistent with spin–orbit coupling, with no atom moved.", "The crystal has an inversion, which with time reversal keeps every level twofold, so no band's spins are split.", "Coordinates of k are in the reciprocal axes of the conventional cell.", "The remaining notes are on the crystal's structure and ground state.", "In our tests on oxides and fluorides of Cu or Ag that is beyond divalent, the gap in r²SCAN was typically 45 to 65% narrower than HSE06's, which may itself be too wide."], "values": {"r²SCAN_gap_without_the_coupling_eV": 1.13, "r²SCAN_gap_with_the_coupling_eV": 1.13, "valence_top_at": "zone-boundary point k = (0, 0, 0.5)", "conduction_bottom_at": "zone-boundary point k = (1, 0, 0)", "valence_spin_splitting_meV": 0, "valence_spin_splitting_coefficient_α_eV_Å": 0, "conduction_spin_splitting_meV": 0, "conduction_spin_splitting_coefficient_α_eV_Å": 0}, "structure": {"cell": {"a": 8.517, "b": 5.449, "c": 8.158, "beta": 103.73}, "sites": [["Cs", "2a", 0, 0, 0], ["Cu", "2c", 0, 0, 0.5], ["H", "4i", 0.291, 0, 0.7406], ["F", "4i", 0.2134, 0, 0.5452], ["F", "4i", 0.3274, 0, 0.8608], ["F", "8j", -0.007, 0.2267, 0.3449]], "relaxed_in": "r²SCAN", "starting_structure": "a calculated one from the Alexandria database"}, "ground_state": {"method": "r²SCAN", "program": "dft", "energy_above_hull_meV_per_atom": 56, "magnetic_order": "none"}, "notes_on_the_results": {"notes": ["Without the coupling, neither edge is a threefold level that lies clear of the other bands, so no split-off energy is given."]}, "run_times": {"this_property": ["r²SCAN+SOC single point with band energies (12 atoms, 63 k-points, with a search for the band edges over many further k-points): 22 s on 16 vCPUs (Intel Xeon)."]}}